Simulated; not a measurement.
{"formula": "Sr2AlSnSe5", "space_group": "Cmc2_1", "property": "electric field gradients and quadrupole couplings", "method": {"name": "r²SCAN+rVV10", "program": "dft", "known_error": "In our tests on 74 crystals, 83 quadrupole couplings of various elements lay typically 10% from the measured ones, and within 25% four times in five, though small ones can be far off."}, "notes": ["The gradients are for atoms at rest. Vzz is the tensor's principal value of largest size. A coupling is the size of eQVzz/h, for the isotope's tabulated quadrupole moment Q (Stone, IAEA, INDC(NDS)-0833, 2021). A site's number counts its element's sites in the structure's order.", "Spin–orbit coupling is left out, which can move the gradients at and beside Sn. In our tests it moved some heavy elements' by next to nothing, and Bi's in Bi₂Se₃ by over half."], "caution": "Some of these results are doubtful; see the notes after them.", "structure": {"cell": {"a": 4.03, "b": 18.343, "c": 12.936}, "sites": [["Sr", "4a", 0, 0.1116, 0], ["Sr", "4a", 0, 0.1265, 0.3546], ["Al", "4a", 0, 0.4447, 0.2552], ["Sn", "4a", 0, 0.209, 0.6475], ["Se", "4a", 0, 0.0344, 0.6527], ["Se", "4a", 0, 0.2844, 0.9989], ["Se", "4a", 0, 0.3183, 0.3084], ["Se", "4a", 0, 0.353, 0.6747], ["Se", "4a", 0, 0.4946, 0.9145]], "relaxed_in": "r²SCAN+rVV10", "starting_structure": "a calculated one from the Alexandria database"}, "values": {"sites": {"Sr1": {"Vzz_1e21_V_per_m2": -3.37, "asymmetry": 0.33, "isotope": "87Sr", "quadrupole_coupling_size_MHz": 24.8, "highest_NQR_line_MHz": 4.1}, "Sr2": {"Vzz_1e21_V_per_m2": -2.9, "asymmetry": 0.95, "isotope": "87Sr", "quadrupole_coupling_size_MHz": 21.4, "highest_NQR_line_MHz": 3.29}, "Al": {"Vzz_1e21_V_per_m2": -1.1, "asymmetry": 0.67, "Vzz_axis": "towards a neighbouring Se", "isotope": "27Al", "quadrupole_coupling_size_MHz": 3.9, "highest_NQR_line_MHz": 1.09}, "Sn": {"Vzz_1e21_V_per_m2": -4.28, "asymmetry": 0.43}, "Se1": {"Vzz_1e21_V_per_m2": 13.8, "asymmetry": 0.16}, "Se2": {"Vzz_1e21_V_per_m2": -20.2, "asymmetry": 0.18}, "Se3": {"Vzz_1e21_V_per_m2": 3.17, "asymmetry": 0.09}, "Se4": {"Vzz_1e21_V_per_m2": 22.2, "asymmetry": 0.32}, "Se5": {"Vzz_1e21_V_per_m2": 12.0, "asymmetry": 0.36}}}, "ground_state": {"method": "r²SCAN+rVV10", "program": "dft", "energy_above_hull_meV_per_atom": 40, "magnetic_order": "none"}, "notes_on_the_results": {"notes": ["By Löwdin's projections, Al's p orbital along the axis of Vzz holds 0.57 electrons, and the two across it 0.56 each on average. These counts move charge from anions to cations, so they compare only between sites with like neighbours, and to about 0.03 electron. In our tests an imbalance of under 0.2 electron followed the gradient poorly.", "At Sr1, Sr2, Sn, Se1, Se2, Se3, Se4 and Se5, a coarser mesh of k-points may change the gradient by up to a quarter, or by 0.04 × 10²¹ V/m² where it is small.", "Where the asymmetry is near 1, Vzz's sign and axis say little."]}, "run_times": {"this_property": ["r²SCAN+rVV10 single point with electric field gradients, 2 runs (18 atoms): 41 s (180 k-points) and 56 s (432 k-points) on 16 vCPUs.", "r²SCAN+rVV10 single point (18 atoms, 180 k-points): 87 s on 16 vCPUs (Intel Xeon).", "Together these used 49 vCPU-minutes."]}}